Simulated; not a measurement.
{"reaction": "[WO₃(OH)]⁻ + H₃PO₄ + H₂O ⇌ [WO₂(HPO₄)(OH)(H₂O)₂]⁻", "what": "Exchange of hydroxide, oxide or water for H₃PO₄, to give W(VI) with 1 × phosphate, at a net charge of −1", "ligand": {"name": "phosphate", "as_a_neutral_molecule": "H₃PO₄", "SMILES_without_its_movable_protons,_and_with_its_donors_numbered": "[O-:1]P([O-:2])([O-:3])=[O:4]"}, "about": "An equilibrium in water at 25 °C and infinite dilution, of the sort that decides what wet etches, cleans and polishes dissolve and keep in solution. A complex here has one central atom, and is given in its lowest form found, with whatever number of bound waters that has. Ions and ligands are crossed to fill series, so many of these species would really precipitate, polymerise or react further, or form too slowly to be seen, and none of that is considered.", "series": ["Exchange of hydroxide, oxide or water for H₃PO₄, to give M(VI) with 1 × phosphate, at a net charge of −1", "Exchange of hydroxide, oxide or water for L, with a charge of 0, to give W(VI) with 1 × L, at a net charge of −1", "Exchange of hydroxide, oxide or water for H₃PO₄, to give W(VI) with n × phosphate, at a net charge of −1", "Exchange of hydroxide, oxide or water for H₃PO₄, to give W(VI) with 1 × phosphate, at a net charge of q"], "method": {"solvent": "There are two models of the water, both inside a continuum. The fuller one gives each solute 12 explicit outer waters, beyond any that are bound to its centre. The other has no outer waters. The continuum has no hydrogen bonds, and hydrates small or highly charged ions too weakly, so without outer waters a reaction that neutralises charge is often too favourable by many powers of ten.", "structures": "The learned potential OrbMol-v2, with a cheap continuum and corrections from DFT, searched the number of bound waters, the donors, the protons' places, the shape and the conformation. The lowest forms were then relaxed in B3LYP-D4 by PySCF, in C-PCM water with SMD's radii, with def2-SVP on H to F, def2-TZVP on heavier atoms (less the main groups' f functions), and diffuse functions on N, chalcogens and halogens. They were ranked by their free energy in ωB97M-V, the main method, less 8 kJ/mol for each bound water, which is our estimate of its gain from outer waters. The lowest was given outer waters, as were any close second and any likely form with one or two more bound waters, which may last only among outer ones. The lowest of those was then taken, by that method and the potential's vibrations, or by DFT's own where those were in doubt. It's used in every method. The model with no outer waters uses the form from which that cluster was begun, which needn't be its own lowest. Except under its clusters, a species is described below as it is with no outer waters.", "outer_waters": "The learned potential searched about 250 arrangements of the outer waters on that form, and B3LYP-D4 relaxed the whole of the likeliest cluster in which the solute keeps its protons and ligands. Its vibrations are from one-sided differences of DFT's forces, less the potential's estimate of their anharmonic error. A solute X has the chemical potential of X(H₂O)₁₂, less that of (H₂O)₁₂ at a twelfth of the liquid's concentration. One minimum so stands for the liquid's many arrangements. Bound waters may come off as it relaxes, which leaves more than 12 outer ones, and those further ones are subtracted at water's own chemical potential. The solute's conformation isn't searched again among the waters, so it may keep an inner hydrogen bond that they would really open. A free ligand, or an ion with only water's ligands, usually has the mean of two or three independent searches. Any CCSD(T) value with outer waters is ωB97M-V's, plus what CCSD(T) changes in the reaction without them, in which each proton is for this counted as H₃O⁺ less H₂O. There is none if a species has another form among the waters.", "free_energies": "All methods share the terms for nuclear motion: a rigid rotor with B3LYP-D4's unscaled harmonic vibrations, from differences of its forces, with Grimme's free-rotor entropy for modes under about 100 cm⁻¹. Small imaginary wavenumbers, which waters' nearly free turns often give, count as real. The terms include the spin's multiplicity and the symmetry number, which for a complex and its clusters is that of its donors on the nearest ideal polyhedron, halved if it's chiral and its ligand isn't. A linear complex has the whole molecule's, if that is larger. Other forms, conformers and orbital degeneracy aren't counted. Solutes are at 1 mol/L, and water is the pure liquid.", "stand_ins": "So it searched again, with a closed-shell element standing in for the centre, for the forms and outer waters of [WO₃(OH)]⁻, and for the forms and outer waters of [WO₂(HPO₄)(OH)(H₂O)₂]⁻. DFT relaxed both results with the real element, and the second was taken if it was clearly lower or a new form.", "energies": "Final energies are single points by PySCF, in the def2-TZVPD basis with density fitting, in SMD's continuum of water at 25 °C, with SMD18's radii for Br and I and at least 2 Å for each metal. Elements past Kr have def2's scalar-relativistic core potentials, and there is no other relativity, no spin–orbit coupling and no counterpoise correction. The second continuum is C-PCM, with 1.2 times the van der Waals radii (1.32 Å for H, and at least 2.4 Å for metals) and no surface tensions. The values in a vacuum are on the same structures. There most ions with two or more negative charges don't bind their last electrons, which only the basis holds in. CCSD(T) is a composite estimate of its basis limit in a vacuum, with ωB97M-V's solvation energy added: Hartree–Fock in quadruple zeta, MP2's correlation extrapolated from triple and quadruple zeta (both by PySCF), and Psi4's DLPNO-CCSD(T) less its local MP2 in triple zeta, with its normal cut-offs, but for a tight one on pairs and looser ones on triples. The bases are jun-cc-pV(n+d)Z for H, B to F and Al to Cl, cc-pwCVnZ for the d block, and aug-cc-pwCVnZ less its highest diffuse shell for the heavier p block, with core potentials from Cu on. The d block's outer cores and the heavier p block's d shells are correlated, and other cores are frozen. On 14 small reactions of ours, the local approximation was 0.014 eV (0.6% of their mean size) from canonical CCSD(T) on average, and at most 0.04 eV (3%), and bound every complex a little too weakly. The local approximation can err more for a metal's oxo ions than for other species. On seven such reactions it was within 0.04 eV of canonical CCSD(T) for four, and off by 1.0, 2.2 and 2.3 powers of ten for the rest, the last being for HMnO₄'s pKa with no outer waters, which it puts at −2.0 against the canonical −4.3 (about 50% off).", "water": "With outer waters, a water molecule's chemical potential is the step from (H₂O)₁₂ to (H₂O)₁₃, by the means of about 16 searches of each. Without them, it's that of one molecule in the continuum, at 55.34 mol/L.", "properties": "Charges, spins and Wiberg's bond orders are of ωB97M-V's orbitals in SMD, in intrinsic atomic orbitals that are built on the free atoms' Hartree–Fock orbitals. The frontier levels are that calculation's too, where the lowest empty one is often a diffuse state, and the dipole is about the centre of mass.", "tests": "Of 464 species that were searched again with twice the starts, 13 came out over 14 kJ/mol lower with outer waters, which is 2.5 powers of ten in a constant, and 13 as much higher. The largest fall was 25 kJ/mol. Of 925 searches of outer waters on ions that had several, 1 ended over 25 kJ/mol above their middle one, or the lower of two. Such a stray is left out, but wouldn't be noticed in a complex with a ligand, which nearly always has only one. In 189 reactions with no outer waters, ωB97M-V/def2-QZVPPD was 2.9 kJ/mol from the main method on average (4.2% of their free energies' mean size). In 189 reactions with no outer waters, ωB97M-V by Psi4 was 0.9 kJ/mol from the main method on average (1.3% of their free energies' mean size).", "runs": "The runs below include those on rival forms, whose warnings needn't apply to the forms that are used."}, "results": [{"model": "with 12 outer waters", "equation": "[WO₃(OH)]⁻ + H₃PO₄ + H₂O ⇌ [WO₂(HPO₄)(OH)(H₂O)₂]⁻", "known_error": "We found too few measured constants of this sort to check it. As a rough guide, this is the check of our binding constants. Against 553 binding constants that were measured, or follow from measured constants, ωB97M-V's values with 12 outer waters were 2.5 powers of ten off on average (50% of their mean size), with a mean error of +1.8.", "scatter": "Independent searches of one solute's outer waters scatter by about 6 kJ/mol, which here is a standard deviation of about 1.4 in the value.", "log₁₀ K of exchange": {"ωB97M-V": 6.6, "PBE0-D3(BJ)": 2.6, "r²SCAN-D4": 4.7, "CCSD(T)": 5.5}, "agreement": "The 4 methods agree in sign, and span 4.0, or 61% of ωB97M-V's value. They share the structures and the model of the water, whose errors aren't in that spread."}, {"model": "with no outer waters", "equation": "[WO₃(OH)]⁻ + H₃PO₄ + H₂O ⇌ [WO₂(HPO₄)(OH)(H₂O)₂]⁻", "known_error": "We found too few measured constants of this sort to check it. As a rough guide, this is the check of our binding constants. Against 553 binding constants that were measured, or follow from measured constants, ωB97M-V's values with no outer waters were 9.3 powers of ten off on average (185% of their mean size), with a mean error of +9.3.", "log₁₀ K of exchange": {"ωB97M-V": 4.0, "PBE0-D3(BJ)": 3.2, "r²SCAN-D4": 5.2, "LC-ωPBE-D3(BJ)": 4.2, "CCSD(T)": 2.9}, "agreement": "The 5 methods agree in sign, and span 2.3, or 58% of ωB97M-V's value. They share the structures and the model of the water, whose errors aren't in that spread.", "in_another_continuum": {"ωB97M-V in C-PCM": 5.6}}], "free_energy's_parts_kJ_per_mol": {"ωB97M-V energy in a vacuum": -166.4, "ωB97M-V SMD solvation": 52.1, "B3LYP-D4 nuclear motion, with spin and symmetry": 91.2, "total with no outer waters": -23.1, "ωB97M-V change to the model with outer waters": -14.9, "total with 12 outer waters": -37.9}, "species": [{"species": "[WO₃(OH)]⁻", "spin": "singlet", "coordination_number": 4, "shape": "tetrahedral", "bonds_to_the_centre": [{"donor": "O", "B3LYP-D4_lengths_Å": [1.763, 1.764, 1.764], "ωB97M-V_bond_orders": [1.48, 1.46, 1.46]}, {"donor": "OH", "B3LYP-D4_lengths_Å": [1.92], "ωB97M-V_bond_orders": [0.77]}], "ωB97M-V_charges_e": {"W": 2.06, "O, on average": -0.88, "OH": -0.44}, "most_positive_proton": {"on": "O", "ωB97M-V_charge_e": 0.421, "B3LYP-D4_bond_length_Å": 0.972}, "ωB97M-V_levels_eV": {"highest filled": -10.281, "lowest empty": 0.87}, "ωB97M-V_dipole_D": 5.67, "ωB97M-V_SMD_solvation_energy_kJ_per_mol": -296.2, "CCSD_T1_diagnostic": 0.0234, "B3LYP-D4_zero_point_energy_kJ_per_mol": 54.7, "symmetry_number": 3, "searched": {"relaxations by the learned potential": 528, "constitutions ranked by DFT": 26, "forms that DFT began to relax": 17}, "other_forms": [{"form": "[WO₂(OH)₃]⁻", "spin": "singlet", "shape": "trigonal bipyramidal", "donors": {"O": 2, "OH": 3}, "free_energy_above_it_with_no_outer_waters_kJ_per_mol": {"ωB97M-V": 18.7, "PBE0-D3(BJ)": 23.8, "r²SCAN-D4": 16.5, "LC-ωPBE-D3(BJ)": 19.2}}, {"form": "[WO₂(OH)₃(H₂O)]⁻", "spin": "singlet", "shape": "octahedral", "donors": {"O": 2, "OH": 3, "H₂O": 1}, "free_energy_above_it_with_no_outer_waters_kJ_per_mol": {"ωB97M-V": 30.1, "PBE0-D3(BJ)": 40.4, "r²SCAN-D4": 26.9, "LC-ωPBE-D3(BJ)": 34.2}}], "forms_compared_with_outer_waters": {"about": "Each is from its own search, and as DFT left it. Their free energies are by ωB97M-V and the learned potential's vibrations, and are unsure by about 10 kJ/mol. ", "forms": [{"form": "[WO₃(OH)]⁻", "spin": "singlet", "shape": "tetrahedral", "donors": {"O": 3, "OH": 1}, "free_energy_kJ_per_mol": 0}, {"form": "[WO₂(OH)₃(H₂O)]⁻", "spin": "singlet", "shape": "octahedral", "donors": {"O": 2, "OH": 3, "H₂O": 1}, "free_energy_kJ_per_mol": 12}]}, "its_clusters_with_outer_waters": [{"hydrogen_bonds_given_to_the_outer_waters": 1, "hydrogen_bonds_taken_from_them": 6, "ωB97M-V_charge_on_them_e": -0.22, "B3LYP-D4_bonds_to_the_centre_Å": {"O": [1.767, 1.769, 1.77], "OH": [1.892]}, "ωB97M-V_chemical_potential_less_that_with_no_outer_waters_kJ_per_mol": 5.7}, {"hydrogen_bonds_given_to_the_outer_waters": 1, "hydrogen_bonds_taken_from_them": 7, "ωB97M-V_charge_on_them_e": -0.25, "B3LYP-D4_bonds_to_the_centre_Å": {"O": [1.768, 1.771, 1.773], "OH": [1.878]}, "ωB97M-V_chemical_potential_less_that_with_no_outer_waters_kJ_per_mol": -3.4}]}, {"species": "H₃PO₄", "spin": "singlet", "the_ligands'_movable_protons_are_on": {"phosphoryl O": 3}, "most_positive_proton": {"on": "O", "ωB97M-V_charge_e": 0.447, "B3LYP-D4_bond_length_Å": 0.974}, "ωB97M-V_most_negative_donor's_charge_e": -1.07, "ωB97M-V_levels_eV": {"highest filled": -11.411, "lowest empty": 0.732}, "ωB97M-V_dipole_D": 5.22, "ωB97M-V_SMD_solvation_energy_kJ_per_mol": -77.8, "CCSD_T1_diagnostic": 0.0125, "B3LYP-D4_zero_point_energy_kJ_per_mol": 125.3, "symmetry_number": 1, "searched": {"relaxations by the learned potential": 176, "constitutions ranked by DFT": 1, "forms that DFT began to relax": 5}, "its_clusters_with_outer_waters": [{"hydrogen_bonds_given_to_the_outer_waters": 3, "hydrogen_bonds_taken_from_them": 3, "ωB97M-V_charge_on_them_e": 0.23, "ωB97M-V_chemical_potential_less_that_with_no_outer_waters_kJ_per_mol": -22.8}, {"hydrogen_bonds_given_to_the_outer_waters": 3, "hydrogen_bonds_taken_from_them": 5, "ωB97M-V_charge_on_them_e": 0.2, "ωB97M-V_chemical_potential_less_that_with_no_outer_waters_kJ_per_mol": -31.6}, {"hydrogen_bonds_given_to_the_outer_waters": 3, "hydrogen_bonds_taken_from_them": 4, "ωB97M-V_charge_on_them_e": 0.23, "ωB97M-V_chemical_potential_less_that_with_no_outer_waters_kJ_per_mol": -32.0}]}, {"species": "[WO₂(HPO₄)(OH)(H₂O)₂]⁻", "spin": "singlet", "coordination_number": 6, "shape": "distorted octahedral", "opposite_each_other": ["H₂O and O", "H₂O and O", "OH and phosphoryl O of HPO₄"], "bonds_to_the_centre": [{"donor": "phosphoryl O of HPO₄", "B3LYP-D4_lengths_Å": [1.971], "ωB97M-V_bond_orders": [0.63]}, {"donor": "O", "B3LYP-D4_lengths_Å": [1.736, 1.737], "ωB97M-V_bond_orders": [1.66, 1.66]}, {"donor": "OH", "B3LYP-D4_lengths_Å": [1.929], "ωB97M-V_bond_orders": [0.79]}, {"donor": "H₂O", "B3LYP-D4_lengths_Å": [2.303, 2.361], "ωB97M-V_bond_orders": [0.24, 0.21]}], "ωB97M-V_charges_e": {"W": 2.05, "HPO₄": -1.35, "O, on average": -0.72, "H₂O, on average": 0.08, "OH": -0.42}, "the_ligands'_movable_protons_are_on": {"phosphoryl O": 1}, "most_positive_proton": {"on": "O", "ωB97M-V_charge_e": 0.431, "B3LYP-D4_bond_length_Å": 0.973}, "ωB97M-V_levels_eV": {"highest filled": -10.316, "lowest empty": 0.76}, "ωB97M-V_dipole_D": 14.35, "ωB97M-V_SMD_solvation_energy_kJ_per_mol": -352.7, "CCSD_T1_diagnostic": 0.0194, "B3LYP-D4_zero_point_energy_kJ_per_mol": 256.4, "symmetry_number": 1, "searched": {"relaxations by the learned potential": 1320, "constitutions ranked by DFT": 140, "forms that DFT began to relax": 33}, "other_forms": [{"form": "[WO₂(HPO₄)(OH)(H₂O)]⁻", "spin": "singlet", "shape": "octahedral", "donors": {"phosphoryl O of HPO₄": 2, "H₂O": 1, "O": 2, "OH": 1}, "the_ligands'_movable_protons_are_on": {"phosphoryl O": 1}, "free_energy_above_it_with_no_outer_waters_kJ_per_mol": {"ωB97M-V": -8.5, "PBE0-D3(BJ)": -4.9, "r²SCAN-D4": -1.7, "LC-ωPBE-D3(BJ)": -7.9}}, {"form": "[WO₂(HPO₄)(OH)]⁻", "spin": "singlet", "shape": "trigonal bipyramidal", "donors": {"phosphoryl O of HPO₄": 2, "O": 2, "OH": 1}, "the_ligands'_movable_protons_are_on": {"phosphoryl O": 1}, "free_energy_above_it_with_no_outer_waters_kJ_per_mol": {"ωB97M-V": -7.5, "PBE0-D3(BJ)": -9.6, "r²SCAN-D4": 0.2, "LC-ωPBE-D3(BJ)": -10.3}}], "B3LYP-D4_harmonic_wavenumbers_cm⁻¹": "26 102 134 149 170 186 197 203 225 240 252 266 282 298 307 337 348 365 377 406 430 483 504 558 569 602 674 770 778 798 887 902 980 997 1029 1058 1212 1584 1614 2932 3509 3752 3786 3791 3798", "B3LYP-D4_atoms_Å": "W 0.000 0.000 0.000; O 1.638 -0.762 0.789; P 2.944 -1.610 0.485; O 2.344 -3.111 0.243; O 3.843 -1.606 1.672; O 3.477 -1.191 -0.861; O 0.410 1.676 0.185; O -0.186 -2.276 -0.597; O -1.336 0.096 -1.388; O -1.087 -0.327 1.315; O 1.344 -0.115 -1.867; H -0.399 -2.423 -1.533; H 2.208 -3.608 1.068; H 2.242 -0.515 -1.629; H 0.991 -0.652 -2.594; H -1.103 0.524 -2.227; H 0.633 -2.790 -0.417", "forms_compared_with_outer_waters": {"about": "Each is from its own search, and as DFT left it. Their free energies are by ωB97M-V and the learned potential's vibrations, and are unsure by about 10 kJ/mol. ", "forms": [{"form": "[WO₂(HPO₄)(OH)(H₂O)₂]⁻", "spin": "singlet", "shape": "octahedral", "donors": {"phosphoryl O of HPO₄": 1, "O": 2, "H₂O": 2, "OH": 1}, "the_ligands'_movable_protons_are_on": {"phosphoryl O": 1}, "free_energy_kJ_per_mol": 0}, {"form": "[WO₂(HPO₄)(OH)(H₂O)]⁻", "spin": "singlet", "shape": "octahedral", "donors": {"phosphoryl O of HPO₄": 2, "H₂O": 1, "O": 2, "OH": 1}, "the_ligands'_movable_protons_are_on": {"phosphoryl O": 1}, "free_energy_kJ_per_mol": 6}]}, "its_clusters_with_outer_waters": [{"hydrogen_bonds_given_to_the_outer_waters": 4, "hydrogen_bonds_taken_from_them": 8, "ωB97M-V_charge_on_them_e": -0.05, "B3LYP-D4_bonds_to_the_centre_Å": {"phosphoryl O of HPO₄": [1.98], "O": [1.744, 1.757], "OH": [1.901], "H₂O": [2.257, 2.281]}, "ωB97M-V_chemical_potential_less_that_with_no_outer_waters_kJ_per_mol": -33.5}], "the_first_cluster's_B3LYP-D4_atoms_Å": "W 0.000 0.000 0.000; O 1.271 -0.730 1.332; P 2.553 -1.640 1.511; O 2.010 -3.122 1.238; O 3.043 -1.515 2.927; O 3.541 -1.317 0.415; O 0.233 1.677 0.420; O 0.112 -2.194 -0.615; O -0.699 0.192 -1.758; O -1.491 -0.425 0.826; O 1.927 0.057 -1.174; H 0.093 -2.519 -1.564; H 1.357 -3.484 1.956; H 2.665 -0.377 -0.664; H 1.934 -0.377 -2.068; H -0.247 0.786 -2.433; H 0.738 -2.750 -0.113; O 3.850 -2.803 -1.910; H 3.793 -2.281 -1.075; H 3.400 -3.646 -1.674; O 0.439 1.845 -3.467; H 1.202 1.421 -3.888; H 0.826 2.480 -2.811; O 2.170 -1.372 -3.443; H 2.845 -1.944 -2.977; H 2.618 -0.998 -4.216; O -1.747 -2.304 2.873; H -2.582 -2.753 2.671; H -1.646 -1.635 2.161; O 2.494 -4.993 -0.822; H 1.622 -5.115 -1.230; H 2.324 -4.417 -0.047; O -2.439 -1.563 -2.976; H -2.823 -1.951 -2.159; H -1.871 -0.846 -2.612; O 1.975 -2.890 4.994; H 2.421 -2.376 4.273; H 2.655 -3.490 5.336; O 0.403 -3.982 3.023; H -0.395 -3.398 2.966; H 0.882 -3.686 3.836; O 4.928 0.345 3.604; H 5.749 0.050 3.184; H 4.257 -0.329 3.337; O -0.043 -2.989 -3.125; H -0.904 -2.530 -3.267; H 0.656 -2.388 -3.465; O -3.242 -2.349 -0.375; H -2.646 -1.700 0.056; H -2.832 -3.208 -0.190; O 1.367 3.418 -1.438; H 0.934 4.281 -1.359; H 0.988 2.874 -0.710"}], "run_times": ["a search by a learned potential (OrbMol-v2, with a cheap continuum), with single points by B3LYP-D4 in C-PCM water in PySCF, 3 runs (3 to 15 atoms): 18 to 64 s each on 8 vCPUs (AMD EPYC, Intel Xeon).", "relaxation of the likeliest forms by B3LYP-D4 in C-PCM water, in PySCF, 3 runs (3 to 9 atoms): 17 to 151 s each on 4 vCPUs (AMD EPYC).", "a search by a learned potential (OrbMol-v2, with a cheap continuum), with single points and forces by B3LYP-D4 in C-PCM water in PySCF (15 atoms): 215 s on 8 vCPUs (Intel Xeon).", "relaxation of the likeliest forms by B3LYP-D4 in C-PCM water, in PySCF, 9 runs (12 to 17 atoms): 144 to 773 s each on 8 vCPUs (AMD EPYC, Intel Xeon).", "a search by a learned potential (OrbMol-v2, with a cheap continuum and a closed-shell stand-in for the centre), with single points by B3LYP-D4 in C-PCM water in PySCF (15 atoms): 76 s on 8 vCPUs (AMD EPYC).", "a search by a learned potential (OrbMol-v2, with a cheap continuum and a closed-shell stand-in for the centre), with single points and forces by B3LYP-D4 in C-PCM water in PySCF (15 atoms): 191 s on 8 vCPUs (AMD EPYC).", "vibrations by B3LYP-D4 in C-PCM water, in PySCF, 5 runs (3 to 12 atoms): 5 to 345 s each on 4 vCPUs (AMD EPYC).", "def2-TZVPD single points in PySCF, in four functionals in SMD water, and in ωB97M-V also in C-PCM and a vacuum, 26 runs (3 to 17 atoms): 11 to 910 s each on 4 vCPUs (AMD EPYC, Intel Xeon).", "a search for forms with more bound waters by a learned potential (OrbMol-v2, with a cheap continuum), with single points by B3LYP-D4 in C-PCM water in PySCF, 2 runs (15 to 20 atoms): 35 to 55 s each on 8 vCPUs (AMD EPYC).", "a search of outer waters by a learned potential (OrbMol-v2, with a cheap continuum), 9 runs (42 to 53 atoms): 516 to 1,114 s each on 32 vCPUs (AMD EPYC, Intel Xeon).", "relaxation with outer waters by B3LYP-D4 in C-PCM water, in PySCF, 15 runs (42 to 53 atoms): 523 to 1,844 s each on 16 vCPUs (AMD EPYC, Intel Xeon).", "a search of outer waters by a learned potential (OrbMol-v2, with a cheap continuum), with a closed-shell stand-in for the centre, 6 runs (42 to 53 atoms): 504 to 1,331 s each on 32 vCPUs (AMD EPYC, Intel Xeon).", "def2-TZVPD single points in PySCF, in three functionals in SMD water, 7 runs (42 to 48 atoms): 518 to 1,186 s each on 16 vCPUs (AMD EPYC, Intel Xeon).", "vibrations with outer waters by B3LYP-D4 in C-PCM water, in PySCF, 8 runs (42 to 53 atoms): 1,465 to 1,870 s each on 32 vCPUs (AMD EPYC, Intel Xeon).", "a search by a learned potential (OrbMol-v2, with a cheap continuum), with single points by B3LYP-D4 in C-PCM water in PySCF (20 atoms): 281 s on 16 vCPUs (AMD EPYC).", "a search by a learned potential (OrbMol-v2, with a cheap continuum), with single points and forces by B3LYP-D4 in C-PCM water in PySCF, 2 runs (20 atoms): 407 to 537 s each on 16 vCPUs (AMD EPYC, Intel Xeon).", "a search by a learned potential (OrbMol-v2, with a cheap continuum and a closed-shell stand-in for the centre), with single points by B3LYP-D4 in C-PCM water in PySCF (20 atoms): 278 s on 16 vCPUs (AMD EPYC).", "a search by a learned potential (OrbMol-v2, with a cheap continuum and a closed-shell stand-in for the centre), with single points and forces by B3LYP-D4 in C-PCM water in PySCF, 2 runs (20 atoms): 310 to 343 s each on 16 vCPUs (AMD EPYC).", "vibrations by B3LYP-D4 in C-PCM water, in PySCF, 3 runs (11 to 17 atoms): 163 to 376 s each on 16 vCPUs (AMD EPYC).", "def2-TZVPD single points in PySCF, in three functionals in SMD water, 2 runs (50 to 53 atoms): 808 to 818 s each on 32 vCPUs (AMD EPYC)."]}